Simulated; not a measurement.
{"material": "amorphous SiO₂/largely crystalline HfO₂ with an oxide layer of 75% Ga and 25% Ge", "family": "dipole layers between amorphous silica and largely crystalline hafnia", "design": {"dopant": "Ge", "codopant": "Ga", "share": 75}, "added_cations_1e14_per_cm2": {"Ga": 5.44, "Ge": 1.81}, "method": "Learned potentials made this structure. NEP89 quenched the two films, and PET-MAD relaxed them, and then, with every mass set to 25 u, melted the middle of the stack at 5000 K, held it at 3200 K for 4.5 ps, cooled it to 1400 K in 9 ps and then to 100 K, and relaxed it. r²SCAN at 500 eV (PAW, Γ point, dipole correction) then relaxed it for up to 12 steps, towards 0.12 eV/Å. Atoms tagged 0 stayed where the potentials put them, and those tagged 2 moved as one body. The undoped stacks' and crystalline oxides' values were calculated beforehand in the DFT code, with the same PAW files. A threshold shift is the vacuum step of a blank, which is the same stack with a layer of HfO₂, less this stack's.", "check_against_measurements": "This method missed its check: for six elements, differences between mean shifts were 0.32 V off, where 0.25 was allowed and predicting no change gives 0.44. That supports a large change's direction, and not its size. The other quantities are unchecked. No measured shift was compared for Ga. No measured shift was compared for Ge.", "limits": "There is no silicon channel, gate metal or fixed charge, and the layer was put at the interface by hand. The potentials have no explicit long-range electrostatics. PET-MAD's energies favour large dipoles more than r²SCAN's do, so it probably exaggerates differences between layers. The slab's free faces can set its gap. The melt's height is fixed by an assumed volume for each oxide, which the added thickness mostly repeats.", "note": "This is one small glass. Its step scatters from glass to glass by 0.6 to 1.2 V, depending on the layer, so only the mean of many is a prediction. A state's shares are as the DFT code divides it among the atoms, and another division would give other shares.", "zero_of_the_shifts": "The blank only adds HfO₂ to HfO₂, which should shift nothing, yet its vacuum step lies 0.26 ± 0.05 V from that of the stack with no layer, for an unknown cause. So the zero of these shifts is unsure by about that much, and those from the blank were mostly more negative than the measured ones.", "threshold_shift_of_all_cells_V": {"mean": 0.175, "standard_error": 0.072, "cells": 128, "mean_from_the_stack_with_no_layer": 0.44}, "r2SCAN": {"vacuum_step_hafnia_less_silica_eV": -2.118, "slab_gap_eV": 3.441, "highest_filled_state_shares": {"O": 0.96, "Si": 0.02, "Hf": 0.0, "Ga": 0.02, "Ge": 0.0}, "lowest_empty_state_shares": {"O": 0.58, "Si": 0.05, "Hf": 0.09, "Ga": 0.12, "Ge": 0.16}, "threshold_shift_V": 0.525, "largest_force_left_eV_per_angstrom": 0.169, "dopants": {"Ga": {"effective_coordination_number": 3.69, "oxygen_bond_angstrom": 1.841, "share_of_its_oxygens_on_Si": 0.71, "share_of_its_oxygens_on_Hf": 0.24}, "Ge": {"effective_coordination_number": 4.14, "oxygen_bond_angstrom": 1.795, "share_of_its_oxygens_on_Si": 0.5, "share_of_its_oxygens_on_Hf": 0.25}}, "Si_O_Si_bridges": 35, "oxygens_on_one_Si": 26, "O_O_bonds": 0}, "structure_from_the_learned_potentials": {"cell_angstrom": [10.5, 10.5, 29.0], "elements": "O O O Si O O Si O O Si Si Si O O Si Si O Si O Si O Si Si Si O O Si O Si O O O Si Si O O Si O O Si O O Si O O O O O O O O O O Si O Si Si O O Si O O O O O O O O Si O O O O O O O Hf Hf Hf Hf Hf Hf O Hf O Hf O O O O Hf O Hf O O O Hf O O Hf O O O O O O Hf Hf O O O O Hf Hf O O O O O O O O O O Hf O O O O O Hf Hf Hf Hf O Hf O Hf O O O O O Hf O Ga O Ga O O Ge O O O O Ga O Ge Ga O O O Ga Ga O", "tags": "100100001000001110111101111100100010100001000010111100110001100001110101211222212111111212221122221122111111212121212111212221212211222212121221111111111111111111111", "positions_angstrom": [[4.17, 9.419, 14.407], [1.394, 6.51, 7.564], [8.62, 4.161, 5.307], [1.003, 7.172, 11.347], [8.257, 10.079, 8.846], [5.277, 7.773, 5.779], [3.845, 8.242, 6.346], [9.301, 0.424, 6.745], [4.271, 6.293, 10.147], [4.896, 7.31, 9.057], [1.675, 0.043, 8.932], [8.517, 4.153, 8.435], [9.757, 8.275, 7.478], [2.667, 0.768, 7.895], [7.025, 9.426, 9.898], [7.049, 1.717, 10.891], [6.245, 2.529, 12.013], [6.628, 7.547, 6.632], [6.294, 5.272, 11.417], [2.916, 1.565, 11.025], [4.074, 2.14, 10.041], [8.786, 8.076, 12.009], [4.367, 3.67, 6.35], [5.637, 9.898, 14.826], [8.016, 8.367, 10.624], [10.391, 8.15, 12.017], [7.911, 5.158, 11.411], [7.979, 4.371, 17.989], [2.022, 5.938, 6.182], [6.277, 7.185, 8.199], [5.557, 8.631, 9.845], [3.202, 4.806, 6.215], [3.911, 0.792, 6.885], [8.727, 9.536, 7.396], [6.627, 2.52, 9.519], [3.847, 7.892, 7.95], [9.142, 1.866, 15.555], [3.892, 2.138, 5.927], [4.679, 3.568, 7.939], [0.535, 7.675, 8.285], [0.061, 2.708, 6.476], [4.688, 2.943, 14.378], [7.195, 4.681, 5.977], [7.486, 8.92, 6.565], [1.434, 8.998, 8.528], [0.747, 5.16, 5.465], [8.267, 9.089, 13.11], [3.81, 9.864, 6.104], [0.436, 7.084, 9.8], [6.436, 0.21, 10.674], [6.299, 0.351, 13.66], [3.66, 4.763, 12.571], [7.202, 4.192, 7.515], [10.064, 4.243, 6.126], [8.408, 6.496, 12.282], [0.538, 7.208, 15.427], [5.148, 2.332, 8.867], [7.341, 6.294, 5.916], [0.371, 0.977, 8.731], [3.585, 4.028, 14.074], [2.248, 0.211, 10.417], [2.702, 7.331, 5.592], [9.688, 4.899, 7.578], [8.979, 2.593, 8.551], [5.714, 4.137, 5.499], [0.852, 5.644, 11.916], [1.219, 10.025, 18.193], [8.388, 4.892, 9.888], [9.943, 1.676, 7.6], [1.906, 4.142, 17.66], [5.21, 1.019, 7.881], [3.529, 1.175, 12.449], [9.99, 0.873, 23.693], [3.016, 7.283, 18.934], [10.053, 7.349, 19.313], [1.241, 3.266, 21.677], [2.993, 4.683, 22.158], [1.241, 2.021, 23.265], [8.246, 7.265, 23.268], [8.513, 4.931, 14.246], [6.493, 4.684, 22.158], [8.416, 3.292, 19.522], [4.858, 4.89, 18.089], [8.287, 8.184, 19.653], [1.658, 7.736, 14.41], [3.194, 0.52, 18.346], [2.771, 2.071, 19.514], [8.252, 8.514, 21.686], [8.525, 4.097, 12.465], [1.242, 5.794, 21.878], [9.993, 9.929, 22.171], [1.244, 8.515, 21.685], [1.876, 2.973, 16.003], [6.524, 7.057, 19.306], [9.996, 8.562, 23.648], [2.992, 8.563, 23.641], [8.242, 2.018, 23.263], [2.99, 3.316, 23.633], [6.629, 8.528, 15.085], [3.114, 5.931, 17.231], [9.991, 3.314, 23.638], [4.741, 0.545, 21.874], [10.042, 4.467, 20.08], [4.474, 6.974, 16.189], [6.485, 4.114, 20.074], [3.03, 9.627, 20.063], [4.758, 8.306, 19.593], [1.298, 3.535, 19.549], [4.744, 5.798, 21.87], [7.944, 1.352, 19.138], [6.49, 3.315, 23.629], [10.36, 2.181, 19.016], [2.99, 9.932, 22.167], [6.518, 0.309, 18.053], [2.997, 6.121, 23.686], [9.83, 9.785, 19.992], [8.244, 0.541, 21.879], [8.103, 9.222, 17.884], [4.717, 9.591, 18.116], [3.004, 4.576, 20.086], [2.992, 0.875, 23.689], [6.606, 5.56, 14.353], [1.24, 0.543, 21.88], [4.739, 3.271, 21.675], [6.492, 9.932, 22.167], [6.502, 9.596, 19.986], [6.494, 6.121, 23.686], [2.854, 1.471, 16.648], [8.248, 3.266, 21.677], [8.244, 5.794, 21.874], [9.777, 0.477, 18.295], [4.625, 3.417, 19.536], [4.74, 2.021, 23.259], [4.745, 7.267, 23.265], [9.993, 6.119, 23.691], [9.994, 4.681, 22.163], [9.921, 8.344, 15.872], [1.244, 7.266, 23.269], [1.383, 6.792, 16.782], [6.495, 8.563, 23.638], [5.113, 1.662, 18.618], [4.743, 8.52, 21.682], [6.49, 0.874, 23.687], [1.248, 8.411, 19.452], [2.031, 3.405, 13.885], [8.198, 8.246, 16.271], [4.745, 7.133, 13.185], [6.631, 5.557, 18.124], [1.771, 2.719, 11.076], [8.512, 1.347, 11.465], [4.796, 6.009, 11.831], [0.123, 2.163, 16.209], [5.892, 0.23, 16.176], [3.235, 4.724, 15.507], [8.482, 0.96, 16.757], [3.13, 8.185, 13.435], [8.442, 3.284, 15.264], [5.912, 6.852, 15.248], [8.213, 0.396, 12.998], [7.196, 6.684, 16.63], [9.327, 0.994, 14.253], [10.115, 5.944, 14.882], [5.116, 1.706, 13.097], [1.697, 4.126, 12.11], [2.468, 7.775, 11.732]]}, "structure_after_r2SCAN": {"cell_angstrom": [10.5, 10.5, 29.0], "elements": "O O O Si O O Si O O Si Si Si O O Si Si O Si O Si O Si Si Si O O Si O Si O O O Si Si O O Si O O Si O O Si O O O O O O O O O O Si O Si Si O O Si O O O O O O O O Si O O O O O O O Hf Hf Hf Hf Hf Hf O Hf O Hf O O O O Hf O Hf O O O Hf O O Hf O O O O O O Hf Hf O O O O Hf Hf O O O O O O O O O O Hf O O O O O Hf Hf Hf Hf O Hf O Hf O O O O O Hf O Ga O Ga O O Ge O O O O Ga O Ge Ga O O O Ga Ga O", "tags": "100100001000001110111101111100100010100001000010111100110001100001110101211222212111111212221122221122111111212121212111212221212211222212121221111111111111111111111", "positions_angstrom": [[4.001, 9.489, 14.247], [1.394, 6.51, 7.564], [8.62, 4.161, 5.307], [0.931, 7.137, 11.348], [8.257, 10.079, 8.846], [5.277, 7.773, 5.779], [3.845, 8.242, 6.346], [9.301, 0.424, 6.745], [4.239, 6.324, 10.161], [4.896, 7.31, 9.057], [1.675, 0.043, 8.932], [8.517, 4.153, 8.435], [9.757, 8.275, 7.478], [2.667, 0.768, 7.895], [7.011, 9.451, 9.888], [7.041, 1.735, 10.856], [6.28, 2.578, 11.99], [6.628, 7.547, 6.632], [6.263, 5.322, 11.405], [2.891, 1.589, 10.99], [4.082, 2.147, 10.042], [8.754, 8.102, 12.034], [4.367, 3.67, 6.35], [5.466, 9.954, 14.685], [7.993, 8.423, 10.662], [10.358, 8.146, 12.027], [7.882, 5.169, 11.426], [7.778, 4.452, 17.827], [2.022, 5.938, 6.182], [6.277, 7.185, 8.199], [5.556, 8.631, 9.849], [3.202, 4.806, 6.215], [3.911, 0.792, 6.885], [8.727, 9.536, 7.396], [6.625, 2.545, 9.498], [3.847, 7.892, 7.95], [9.015, 1.878, 15.458], [3.892, 2.138, 5.927], [4.679, 3.568, 7.939], [0.535, 7.675, 8.285], [0.061, 2.708, 6.476], [4.621, 3.054, 14.331], [7.195, 4.681, 5.977], [7.486, 8.92, 6.565], [1.434, 8.998, 8.528], [0.747, 5.16, 5.465], [8.26, 9.103, 13.165], [3.81, 9.864, 6.104], [0.408, 7.078, 9.796], [6.398, 0.24, 10.641], [6.211, 0.378, 13.548], [3.547, 4.779, 12.514], [7.202, 4.192, 7.515], [10.064, 4.243, 6.126], [8.356, 6.527, 12.302], [0.384, 7.348, 15.528], [5.148, 2.332, 8.867], [7.341, 6.294, 5.916], [0.371, 0.977, 8.731], [3.432, 4.039, 14.009], [2.261, 0.202, 10.417], [2.702, 7.331, 5.592], [9.688, 4.899, 7.578], [8.979, 2.593, 8.551], [5.714, 4.137, 5.499], [0.732, 5.62, 11.92], [1.075, 10.102, 17.967], [8.366, 4.884, 9.903], [9.943, 1.676, 7.6], [1.624, 4.265, 17.485], [5.21, 1.019, 7.881], [3.48, 1.302, 12.445], [9.809, 0.944, 23.51], [2.963, 7.306, 18.82], [9.87, 7.427, 19.163], [1.06, 3.337, 21.494], [2.812, 4.754, 21.975], [1.06, 2.092, 23.082], [8.065, 7.336, 23.085], [8.439, 5.038, 14.267], [6.312, 4.755, 21.974], [8.238, 3.374, 19.352], [4.671, 4.972, 17.915], [8.142, 8.3, 19.472], [1.567, 7.738, 14.516], [3.03, 0.601, 18.2], [2.596, 2.159, 19.354], [8.071, 8.586, 21.502], [8.51, 4.146, 12.508], [1.061, 5.865, 21.694], [9.812, 10.0, 21.988], [1.063, 8.586, 21.502], [1.604, 3.02, 15.894], [6.353, 7.149, 19.121], [9.816, 8.632, 23.464], [2.811, 8.634, 23.458], [8.061, 2.089, 23.08], [2.809, 3.387, 23.45], [6.416, 8.576, 14.938], [2.968, 5.997, 17.114], [9.81, 3.385, 23.455], [4.56, 0.616, 21.691], [9.858, 4.557, 19.9], [4.302, 7.001, 16.035], [6.3, 4.199, 19.903], [2.838, 9.69, 19.863], [4.624, 8.396, 19.428], [1.104, 3.612, 19.387], [4.563, 5.869, 21.687], [7.774, 1.455, 18.923], [6.309, 3.386, 23.446], [10.18, 2.24, 18.922], [2.809, 10.002, 21.984], [6.348, 0.403, 17.87], [2.816, 6.192, 23.503], [9.625, 9.888, 19.768], [8.063, 0.612, 21.696], [7.86, 9.291, 17.702], [4.547, 9.678, 17.95], [2.821, 4.655, 19.895], [2.811, 0.946, 23.506], [6.496, 5.53, 14.258], [1.059, 0.614, 21.697], [4.558, 3.342, 21.491], [6.31, 10.003, 21.983], [6.328, 9.702, 19.828], [6.313, 6.192, 23.502], [2.716, 1.648, 16.527], [8.067, 3.337, 21.494], [8.063, 5.865, 21.691], [9.626, 0.582, 18.069], [4.45, 3.49, 19.364], [4.559, 2.092, 23.076], [4.564, 7.338, 23.081], [9.812, 6.19, 23.507], [9.812, 4.752, 21.979], [9.734, 8.486, 15.825], [1.063, 7.337, 23.086], [1.204, 7.133, 16.988], [6.314, 8.634, 23.455], [4.935, 1.745, 18.463], [4.562, 8.591, 21.499], [6.308, 0.946, 23.504], [1.123, 8.396, 19.072], [1.897, 3.358, 13.792], [7.976, 8.314, 16.104], [4.65, 7.087, 13.256], [6.451, 5.665, 17.93], [1.724, 2.724, 10.946], [8.503, 1.334, 11.401], [4.734, 5.985, 11.836], [-0.032, 1.936, 16.274], [5.636, 0.32, 16.014], [2.991, 4.788, 15.389], [8.209, 0.977, 16.554], [2.971, 8.187, 13.459], [8.512, 3.388, 15.266], [5.69, 6.881, 14.988], [8.139, 0.398, 12.929], [7.017, 6.732, 16.422], [9.264, 1.118, 14.106], [10.031, 6.025, 15.027], [5.088, 1.824, 13.053], [1.529, 4.07, 12.032], [2.405, 7.694, 11.775]]}, "run_times": ["melt and quench of 2 cells with the learned potential PET-MAD, 64 runs (165 atoms): 2,608 to 5,691 s each on 4 vCPUs (AMD EPYC, Intel Xeon).", "r²SCAN relaxation, 128 runs (165 atoms): 103 to 816 s each on 16 vCPUs (AMD EPYC, Intel Xeon).", "HSE06 single point, 4 runs (165 atoms): 396 to 759 s each on 16 vCPUs (AMD EPYC)."]}